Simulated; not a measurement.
{"formula": "Fr2VCl5F", "space_group": "I4mm", "property": "magnetic ordering temperature, exchange couplings and magnons", "method": {"name": "r²SCAN+U+rVV10 (U = 1 eV on V) fit to collinear orders' energies, with a classical Monte Carlo", "program": "The DFT code and UppASD 6.0.2", "known_error": "On oxides and fluorides with a U it was mostly too low, and came within a quarter of the measured ordering temperature for 7 of 9 in our first test but only 1 of 11 in a second, where it gave 0.1 to 2 times the measured one, and it was far too high for a ferromagnetic iodide."}, "notes": ["These values belong to the calculated collinear order, which may well not be the real one, and another order would have others.", "The couplings are from the energies of collinear orders, with the relaxed crystal held. 10 runs were made, in cells of up to 36 atoms. The k-meshes have 12 to 36 points.", "The Curie–Weiss temperature is much rougher than an ordering temperature, and can have the wrong sign where couplings compete.", "A coupling's neighbours are the number of such pairs that an atom of its first site has, on average.", "With the same couplings, quantum spins S would have mean-field and Curie–Weiss temperatures (S + 1)/S times as large as these classical ones.", "With a U the couplings and magnons may still be too strong. Classical spins order too low, which can hide that in the temperature.", "The values leave out spin–orbit coupling.", "The remaining notes are on the crystal's structure and ground state.", "Nearly all the compounds of Fr from which the hull is built are copies of like elements' compounds, so a missing competing phase is likelier than usual.", "In our tests on five chlorides and bromides, the gap in r²SCAN with a U was up to 1.5 eV too narrow. We have tested no fluoride, whose gap may be several eV too narrow.", "r²SCAN+U+rVV10 can choose the wrong magnetic order, or give one to a crystal that really has none.", "A U can give moments to a compound with one d electron that really has none, as it does the metal SrVO₃, and VO₂, whose ions really pair."], "caution": "Some of these results are doubtful; see the notes after them.", "values": {"neel_temperature_K": 0.67, "mean_field_temperature_K": 1.6, "curie_weiss_temperature_K": -1.7, "model_keeps_the_order": true, "magnon_bandwidth_meV": 0.86, "fastest_magnon_speed_km_per_s": 0.67, "mean_spins_with_what_they_induce_μB": {"V": 1.0}, "chief_couplings": [{"pair": "V–V", "distance_Å": 7.2, "neighbours": 8, "spins": "half opposed", "J_meV": 0.0}, {"pair": "V–V", "distance_Å": 7.28, "neighbours": 4, "spins": "opposed", "J_meV": -0.1}]}, "structure": {"cell": {"a": 7.276, "c": 10.082}, "sites": [["Fr", "4b", 0, 0.5, 0], ["V", "2a", 0, 0, 0.2485], ["Cl", "2a", 0, 0, 0.4775], ["Cl", "8c", 0.2281, 0.2281, 0.2494], ["F", "2a", 0, 0, 0.0728]], "relaxed_in": "r²SCAN+U+rVV10 (U = 1 eV on V)", "starting_structure": "a guess, made by putting other elements into another crystal's structure, with its cell estimated from like compounds, by learned potentials and a fit to DFT's volumes"}, "ground_state": {"method": "r²SCAN+U+rVV10", "program": "dft", "energy_above_hull_meV_per_atom": 1, "magnetic_order": "antiferromagnetic", "kind_of_order_is_decided_in_this_method": false}, "notes_on_the_results": {"notes": ["They are fitted to E = −Σ J e·e over pairs of unit vectors, so a positive J favours parallel spins. There are 2 couplings, out to 7.3 Å, which take in those of longer bonds. The fit misses the energies by 0.00 meV per spin, where those energies span 0.43 meV per spin.", "All of one atom's couplings add up to: V +0.42 meV. In such a sum each counts as positive where it favours this order. In the model, parallel spins lie 0.43 meV per spin above this order, with the structure held.", "In the model this order is stable against every small turn, so no spiral, canting or other order lies lower.", "In one direction its order has next to no stiffness, since its layers or chains are hardly coupled or since couplings cancel, and a lone layer or chain of such spins never quite orders. So the Monte Carlo's figure is only an estimate: the temperature at which the order spreads across the finite sample that was simulated, or across one of its layers. Whether and where the real crystal orders would depend on its anisotropy and on quantum fluctuations, which are left out.", "The magnons are from linear spin-wave theory without anisotropy. The long waves' speed in the slowest direction couldn't be settled.", "The remaining notes are on the crystal's structure and ground state.", "The magnetic order is undecided, since the lowest states are too close to rank with confidence. The spins lie 7.2 Å or more apart and hardly couple, so they would be paramagnetic at all but the lowest temperatures.", "The gap depends on the order: in r²SCAN+U+rVV10 and on the same k-points, another state, with a net moment of 1.0 μB per formula unit, has a gap that is 0.06 eV narrower."]}, "run_times": {"this_property": ["r²SCAN+U+rVV10 single point, 8 runs (spin-polarised): from 26 s (18 atoms, 24 k-points) to 4.1 min (36 atoms, 12 k-points) on 16 vCPUs, summing to 15 min.", "r²SCAN+U+rVV10 single point, 2 runs (18 atoms, 36 k-points, spin-polarised): 2.2 to 3.0 min each on 4 vCPUs (Intel Xeon).", "UppASD, classical Heisenberg Monte Carlo temperature scan with the model's ground state and spin waves (2 spins and 12 couplings per cell, supercells of some thousands of spins): 26 s on 16 vCPUs (AMD EPYC).", "Together these used 4.5 vCPU-hours."]}}